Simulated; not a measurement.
{"material": "amorphous Sn₄₂Zn₂₇Al₂₅Ga₆ oxide", "nominal_atomic_percent": {"Al": 9.71, "Ga": 2.33, "O": 61.17, "Sn": 16.31, "Zn": 10.49}, "how_its_cells_were_made": "The learned potential PET-MAD-S 1.6 cooled 6 melts of about 99 atoms (starting temperature 3200 to 3500 K) at 71 to 77 K/ps, with its pressure corrected to DFT's, to 45% of their starting temperature, and then to 300 K in a few ps. VASP, in r²SCAN+rVV10 without spin, then relaxed each glass's atoms and volume at 0 K. Springs kept the hot anions from pairing. So fast a quench leaves more disorder than a real glass has, and the composition may really crystallise or unmix.", "cell": "Number 3 of 6. One cell's values scatter about the glass's.", "atoms_in_the_cell": {"Al": 10, "Ga": 2, "O": 61, "Sn": 16, "Zn": 11}, "structure": {"method": "A learned potential's quench, last relaxed in r²SCAN+rVV10 by our DFT code.", "cubic_cell_side_angstrom": 10.551, "positions_angstrom": {"Al": [[3.92, 7.18, 4.98], [8.04, 5.78, 4.1], [8.4, 9.01, 10.26], [0.92, 3.36, 8.69], [3.5, 1.48, 8.39], [5.19, 4.71, 4.41], [3.63, 2.06, 4.02], [10.23, 1.46, 0.09], [9.92, 5.03, 6.49], [7.93, 0.65, 2.22]], "Ga": [[5.88, 2.76, 7.35], [7.1, 0.08, 7.71]], "O": [[0.93, 4.18, 2.85], [8.59, 9.41, 7.63], [4.4, 6.03, 9.53], [0.89, 5.74, 5.95], [2.65, 0.28, 4.59], [6.15, 0.2, 1.77], [10.26, 3.6, 7.42], [5.3, 7.79, 1.31], [0.25, 5.62, 10.37], [9.78, 6.49, 3.56], [0.27, 9.4, 3.8], [7.23, 10.2, 9.62], [6.72, 4.81, 3.45], [5.48, 1.03, 8.22], [3.66, 1.21, 10.14], [9.67, 1.05, 9.04], [0.48, 0.26, 1.11], [5.08, 1.15, 4.67], [6.45, 9.6, 6.29], [1.97, 4.75, 8.39], [3.35, 4.08, 0.39], [8.46, 9.58, 1.38], [0.82, 2.77, 10.37], [5.88, 3.59, 5.68], [8.75, 1.76, 1.05], [6.37, 4.99, 0.56], [0.04, 7.8, 1.5], [1.06, 8.66, 6.97], [9.01, 4.44, 2.04], [4.27, 3.58, 3.42], [10.43, 0.6, 6.42], [10.03, 8.82, 9.7], [4.46, 6.22, 3.46], [2.6, 2.9, 5.35], [0.2, 1.51, 3.98], [6.46, 4.26, 8.31], [4.79, 8.75, 4.06], [6.13, 2.43, 0.07], [2.27, 7.69, 9.67], [2.25, 6.13, 1.57], [7.72, 7.38, 10.19], [4.69, 9.24, 9.55], [9.07, 4.44, 4.99], [7.49, 7.39, 2.94], [4.23, 5.58, 5.84], [2.75, 1.69, 2.47], [8.08, 2.05, 3.43], [9.25, 8.28, 5.27], [8.77, 3.92, 9.64], [2.31, 7.45, 4.25], [9.07, 6.28, 7.43], [7.07, 6.43, 5.47], [3.84, 8.28, 6.41], [2.52, 9.29, 1.76], [4.17, 3.15, 8.16], [6.29, 7.27, 7.89], [1.81, 2.03, 7.96], [1.69, 10.15, 9.13], [7.54, 1.76, 6.9], [3.31, 0.34, 7.02], [7.93, 10.02, 3.68]], "Sn": [[0.68, 7.64, 5.32], [5.49, 0.44, 10.31], [7.81, 7.82, 6.68], [5.06, 4.08, 9.81], [7.76, 3.54, 0.71], [0.18, 5.77, 1.82], [2.35, 5.77, 10.05], [4.56, 10.02, 5.67], [1.53, 0.16, 2.88], [9.27, 8.41, 2.91], [10.5, 9.97, 8.08], [9.81, 3.21, 3.52], [1.67, 1.33, 6.07], [6.22, 8.95, 2.72], [5.7, 7.55, 9.79], [1.22, 9.01, 0.21]], "Zn": [[8.75, 2.62, 8.15], [5.89, 5.59, 6.99], [5.95, 6.02, 2.11], [6.8, 2.15, 4.81], [2.88, 8.8, 8.08], [2.52, 2.31, 0.68], [9.03, 5.89, 9.36], [2.61, 4.63, 6.49], [3.24, 7.63, 2.41], [9.42, 10.5, 4.94], [2.94, 4.54, 2.49]]}}, "density": {"method": "The volume that VASP's r²SCAN+rVV10 gave after the learned potential's quench.", "known_error": "It was 4% from the measured density (root mean square) in 45 oxide glasses and dense films.", "g_per_cm3": 5.66}, "thermal_conductivity": {"method": "Calculated by the harmonic theory of Allen and Feldman, in r²SCAN+rVV10 without spin, by our plane-wave PAW DFT code. That relaxed the cell's atoms again at its volume, to 0.003 eV/Å, and found its force constants by perturbation theory, at 500 eV and Γ. They were interpolated to 4×4×4 wavevectors, with the long-ranged forces of the Born charges. A mode's diffusivity sums its couplings to the others by the heat flux, and we gave that sum's delta function a Gaussian's standard deviation of 1.2 meV, which is four spacings of the lower half of the modes. The modes have Bose–Einstein statistics, and the structure is frozen at every temperature. Anharmonicity, the long free paths of sound waves, any electrons' heat and a film's interfaces are left out.", "known_error": "It usually reads low, and it failed its check on films. For about 55 bulk oxide glasses at room temperature, it gave a median 0.8 of the measured value, and 0.65 to 1.1 for eight in ten. About a quarter of those were measured as diffusivities, which we multiplied by our own heat capacities. For 19 oxide and nitride films the median was 0.8 too, but that range was 0.5 to 1.6, and it predicted the changes between one laboratory's films no better than assuming none. In–Zn and In–Ga–Zn oxides read 0.45 to 0.75, and no oxide of Hf or Zr could be checked. Other temperatures are nearly unchecked, and the cold values can be much lower still, as Si₃N₄'s was at 100 K.", "at_300_k_w_per_m_k": 0.842, "along_x_y_and_z_at_300_k_w_per_m_k": [0.803, 0.873, 0.851], "by_temperature_w_per_m_k": {"100 K": 0.433, "150 K": 0.592, "200 K": 0.705, "250 K": 0.785, "300 K": 0.842, "400 K": 0.914, "500 K": 0.954, "600 K": 0.977}}, "dielectric_response": {"method": "Perturbation theory in r²SCAN+rVV10 by our DFT code, on a shifted 2×2×2 mesh, with the ions' part from the harmonic modes at Γ. One soft mode can dominate that part in a cell.", "known_error": "These weren't themselves checked against measurements. In 356 oxide cells both constants were a median 2% above those of a method in VASP, whose static constant erred by about 25% against measured oxides. That one was 1.6 to 1.8 times too high for five of nine films with much La or Zr, and only 0.4 to 0.6 of the four highest measured constants, those of Nb₂O₅, SrTa₂O₆, LaLuO₃ and a bismuth borate.", "electronic_dielectric_constant": 3.85, "static_dielectric_constant": 14.3, "mean_born_charges_e": {"Al": 2.88, "Ga": 2.85, "O": -2.01, "Sn": 3.97, "Zn": 2.26}}, "run_times": ["r²SCAN+rVV10 relaxation, perturbation theory with a field and Allen–Feldman sums in our DFT code (100 atoms): 533 s on 16 vCPUs (AMD EPYC)."]}